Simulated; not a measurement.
{"formula": "BaGeO3", "space_group": "Pm-3m", "property": "band gap", "method": {"name": "HSE06, without phonons or spin–orbit coupling, but for the values that name the coupling", "program": "dft", "known_error": "In our tests on 31 oxides and halides of Zn, Cd, Ga, In, Ge, Sn or Sb, HSE06's gap was nearly always narrower than the measured one, by 0.55 eV on average."}, "notes": ["The change that spin–orbit coupling makes to the gap is from HSE06 made self-consistent with it."], "caution": "The crystal's structure or ground state is in some doubt; see the notes after the results.", "structure": {"cell": {"a": 3.917}, "sites": [["Ba", "1a", 0, 0, 0], ["Ge", "1b", 0.5, 0.5, 0.5], ["O", "3c", 0, 0.5, 0.5]], "relaxed_in": "r²SCAN", "starting_structure": "a guess, made by putting other elements into a known structure and scaling its cell"}, "values": {"band_gap_eV": 0.88, "gap_type": "indirect", "valence_top_at": "R", "conduction_bottom_at": "Γ", "least_direct_gap_eV": 1.04, "least_direct_gap_at": "Γ", "band_gap_with_spin_orbit_eV": 0.87, "least_direct_gap_with_spin_orbit_eV": 0.95}, "ground_state": {"method": "r²SCAN", "program": "dft", "energy_above_hull_meV_per_atom": 196, "band_gap_eV": 0.0, "magnetic_order": "none"}, "notes_on_the_results": {"notes": ["The structure was relaxed as a metal's, since r²SCAN leaves it no gap.", "The remaining notes are on the crystal's structure and ground state.", "The crystal's relaxation began in space group Pnma with 20 atoms in the primitive cell, and ended within 0.03 Å of the higher symmetry of space group Pm-3m.", "The crystal lies 196 meV per atom above another structure of this formula, one from OQMD in space group C2/c.", "Another structure of this formula, one from the Materials Project in space group P2_12_12_1, lies 181 meV per atom below the crystal.", "The ground state's bands, in r²SCAN, touch or overlap only slightly, and that functional can close a real gap."]}, "run_times": {"this_property": ["HSE06 single point with band energies (5 atoms, 256 k-points, bands at 1 k-point): 9 s on 16 vCPUs (AMD EPYC).", "r²SCAN+SOC single point with band energies (5 atoms, 500 k-points, with a search for the band edges over many further k-points): 6 s on 16 vCPUs (AMD EPYC).", "HSE06+SOC single point (5 atoms, 256 k-points): 28 s on 16 vCPUs (AMD EPYC).", "HSE06+SOC single point with band energies (5 atoms, 256 k-points, bands at 2 k-points): 57 s on 16 vCPUs (AMD EPYC).", "Together these used 27 vCPU-minutes."]}}